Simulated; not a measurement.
{"subject": "A step of wet etching: the Sc–N bond of ScF₂(H₂O)–NHSc(OH)₂(H₂O), attacked in water by HF with H₃O⁺, with 3 further water molecules", "context": "The cluster is a free molecule that stands for one site of ScN, with no lattice to hold it. A metal starts with at most four neighbours here, fewer than it has in many solids, and so may react far more easily than its film. Its levels include its uptake of water, which is taken to be fast, so they aren't like for like with a nonmetal's. It can take up only the case's own few waters, which it shares with any second metal, so it may still have too few. The etchant is met in acidified HF. Clusters and etchants are crossed systematically, so this needn't be a workable etch, and one step's rate isn't a film's etch rate.", "cluster_smiles": "[OH][Sc]([OH])(<-[OH2])[NH:2][Sc:1](<-[OH2])([F])[F]", "etchant_smiles": "[FH:3].[OH3+]", "numbered_atoms": "1 is the centre, 2 leaves it, and 3 or an atom like it attacks. Protons on N, O, S and halogens are free to move, so the names are of the starting forms.", "total_charge": 1, "method": {"search": "A learned potential (OrbMol-v2), with a correction for the solvent that we fitted to DFT, searched at random for the complexes, intermediates and saddles, with protons passing directly or by way of the other molecules. It kept only paths on which the named etchant breaks the named bond, though a water may bind the centre too, and which leave the cluster's other bonds whole. So an attack by another of the molecules, on another bond or on a capping group may be faster. It also left out structures with a further bridge to a metal, which can be much lower. Most of that search ran on a quicker network that we taught to copy the potential, which then refined the lowest. A second search tried more of the waters on each metal, and other ways of sharing them and their protons, at the minima and saddles of the likelier paths, and a third did so again at those that then seemed to decide the barrier. DFT converged those that seemed clearly lower, and ωB97M-V chose among them. B3LYP-D4 binds each of a metal's ligands about 10 kJ/mol more weakly than ωB97M-V. That, and its liking for H₃O⁺, were then allowed for in choosing those forms, the paths and the side wells. All structures are closed shells, so no path by way of radicals, or of the solid's own electrons and holes, was searched.", "structures_and_vibrations": "B3LYP-D4 in PySCF, in a C-PCM continuum of water with SMD's radii (but at least 2 Å for metals), then converged the lowest candidates, followed each saddle downhill to both its ends by relaxations in short steps, and gave the vibrations, by differences of its forces. Its basis is def2-SVP on H to F, and def2-TZVP on heavier atoms without the main groups' f functions, with diffuse functions on N, chalcogens and halogens. Every structure, vibration and energy here is from DFT or beyond. ", "energies": "Final energies are single points by PySCF, in the def2-TZVPD basis with density fitting, in SMD's continuum of water at 25 °C, with SMD18's radii for Br and I and at least 2 Å for each metal. Elements past Kr have def2's scalar-relativistic core potentials, and there is no other relativity, no spin–orbit coupling and no counterpoise correction. The second continuum is C-PCM, with 1.2 times the van der Waals radii (1.32 Å for H, and at least 2.4 Å for metals) and no surface tensions. The values in a vacuum are on the same structures. There most ions with two or more negative charges don't bind their last electrons, which only the basis holds in. CCSD(T) is a composite estimate of its basis limit in a vacuum, with ωB97M-V's solvation energy added: Hartree–Fock in quadruple zeta, MP2's correlation extrapolated from triple and quadruple zeta (both by PySCF), and Psi4's DLPNO-CCSD(T) less its local MP2 in triple zeta, with its normal cut-offs, but for a tight one on pairs and looser ones on triples. The bases are jun-cc-pV(n+d)Z for H, B to F and Al to Cl, cc-pwCVnZ for the d block, and aug-cc-pwCVnZ less its highest diffuse shell for the heavier p block, with core potentials from Cu on. The d block's outer cores and the heavier p block's d shells are correlated, and other cores are frozen. On 14 small reactions of ours, the local approximation was 0.014 eV (0.6% of their mean size) from canonical CCSD(T) on average, and at most 0.04 eV (3%), and bound every complex a little too weakly.", "charges_and_bond_orders": "Charges, Wiberg's bond orders (both in intrinsic atomic orbitals) and frontier levels are ωB97M-V's in SMD. Atoms are numbered by their lines in that point's own structure, and angles are in degrees.", "free_energies": "A free energy adds to each method's energy the zero-point and thermal terms of a rigid rotor and harmonic oscillator, with Grimme's free-rotor entropy for soft modes, at 1 mol/L. Each state is the lowest arrangement that was found for it, with no symmetry number or entropy of conformers, so values are for one bond. Changes of conformer and of hydrogen bonds, the moves of protons away from an intermediate's centre or within the reactants' and products' complexes, and a metal's uptake of water are all taken to be fast.", "barriers_and_rates": "The barrier is the largest rise in free energy along the path, from the separate reactants, their complex, or any intermediate that is reached before that rise's top. B3LYP-D4, with estimated thermal terms, judges which minima off the path are so reached. But where such a minimum seemed deep enough to raise the barrier, and its way in lay within about 30 kJ/mol of that top, ωB97M-V at 25 °C settles it for all methods. Every method's barrier is along the path that is lowest by ωB97M-V, which needn't be its own lowest. Rates are Eyring's, with no tunnelling or recrossing. The continuum is that of pure water at 25 °C at every temperature, which is a rough stand-in for a hot or concentrated bath, and its own entropy is counted in the energy. Bringing molecules together costs a gas's entropy here, so a barrier from the separate reactants probably grows too fast with temperature, by roughly 15 kJ/mol in 100 K, and these rates give no reliable activation energy."}, "known_errors": "These calculations missed their check against measurements, in every method. On 31 measured rates of molecules in water, ωB97M-V's barriers are 13 kJ/mol (17%) off on average, which is over a hundredfold in rate. It orders 49 of 53 clearly different pairs of molecules' rates rightly, but its differences are about as far off as the measured ones are large. Against 19 etch rates of Si, Ge and their compounds, each taken as one site's barrier, it's 27 kJ/mol (30%) off, and orders only 16 of 21 clear pairs rightly, so it doesn't predict selectivities. Its 22 activation energies are 30 kJ/mol (51%) too low on average. No molecule tested an oxidation, fluoride's attack on Si, or any bond of Si or Ge but Si–O, and nothing tested HfO₂, ZrO₂, a low-k film or any III–V compound but AlN. For metals, ωB97M-V's barriers are 15 kJ/mol (29%) too low on average for eight exchanges on dissolved Al and Ga. Against nine etch rates of metals' oxides they are 44 (54%) too low, and order only 8 of 14 clear pairs rightly. In our own tests, three new searches in place of the one, with an earlier and less thorough way of following them up, moved 102 barriers by 4 kJ/mol (6%) on average, 13 of them by over 10, and by at most 26. Converging and vibrating the structures again in a triple-zeta basis on every atom moved 21 smaller cases' barriers by 1.2 kJ/mol (1.4%) on average, and by at most 4. The forces leave out the grid's response. Adding it, on a finer grid, moved 34 structures' free energies by 0.3 kJ/mol on average (0.4% of a typical barrier), and by at most 3.", "separate_reactants": {"about": "The zero of every level is the cluster alone at 1 mol/L, and the etchant together with its waters at 1 mol/L, each in the continuum. That leaves out the coming together of HF and H₃O⁺ from a dilute bath, whose free energy is +21 kJ/mol by ωB97M-V at 1 mol/L, from three waters round each. The cluster's form has NH₂(Sc)(Sc) and OH(Sc) in place of the named form's NH(Sc)(Sc) and OH₂(Sc), since none was found that is clearly lower by ωB97M-V. Its metal has taken up no more water there, so the other levels include any that it then binds.", "cluster": {"centre": "Sc6", "centre's_charge": 1.55, "centre's_neighbours": [{"atoms": "Sc6–N5", "group": "NH₂(Sc), which leaves", "length_ang": 2.152, "bond_order": 0.49, "charge": -1.04, "hydrogen_bonds_accepted": 0}, {"atoms": "Sc6–O7", "group": "OH", "length_ang": 1.992, "bond_order": 0.63, "charge": -0.88, "hydrogen_bonds_accepted": 1, "angle_from_the_leaving_atom": 104}, {"atoms": "Sc6–F8", "group": "F", "length_ang": 1.918, "bond_order": 0.66, "charge": -0.62, "hydrogen_bonds_accepted": 0, "angle_from_the_leaving_atom": 110}, {"atoms": "Sc6–F9", "group": "F", "length_ang": 1.91, "bond_order": 0.67, "charge": -0.62, "hydrogen_bonds_accepted": 0, "angle_from_the_leaving_atom": 107}], "highest_filled_eV": -10.775, "lowest_empty_eV": 0.477}, "etchant_with_its_waters": {"molecules": "HF + H₃O⁺ + 3 H₂O", "highest_filled_eV": -12.274, "imaginary_modes_counted_as_real_per_cm": ["30i"]}}, "mechanism": "binding first: the metal takes a new group, beside its waters or in place of one, and the bond breaks afterwards", "lowest_path_found": [{"point": "the reactants' complex", "molecules": "Sc₂H₁₇NO₈F₂²⁺ + F⁻", "free_energy_at_25_C_kJ_per_mol": {"ωB97M-V": -173.0, "PBE0-D3(BJ)": -136.2, "r²SCAN-D4": -153.4, "LC-ωPBE-D3(BJ)": -156.3, "ωB97M-V in C-PCM": -199.7}, "energy_without_thermal_terms_by_ωB97M-V_kJ_per_mol": -260.2, "centre": "Sc6", "centre's_charge": 1.45, "centre's_neighbours": [{"atoms": "Sc6–N5", "group": "NH₂(Sc), which leaves", "length_ang": 2.2, "bond_order": 0.46, "charge": -0.99, "hydrogen_bonds_accepted": 0}, {"atoms": "Sc6–O7", "group": "OH₂", "length_ang": 2.189, "bond_order": 0.35, "charge": -0.73, "hydrogen_bonds_accepted": 0, "angle_from_the_leaving_atom": 82}, {"atoms": "Sc6–F8", "group": "F", "length_ang": 1.94, "bond_order": 0.63, "charge": -0.63, "hydrogen_bonds_accepted": 0, "angle_from_the_leaving_atom": 97}, {"atoms": "Sc6–F9", "group": "F", "length_ang": 2.004, "bond_order": 0.48, "charge": -0.63, "hydrogen_bonds_accepted": 1, "angle_from_the_leaving_atom": 105}, {"atoms": "Sc6–O12", "group": "OH₂", "length_ang": 2.202, "bond_order": 0.34, "charge": -0.73, "hydrogen_bonds_accepted": 0, "angle_from_the_leaving_atom": 83}, {"atoms": "Sc6–O13", "group": "OH₂", "length_ang": 2.251, "bond_order": 0.31, "charge": -0.69, "hydrogen_bonds_accepted": 0, "angle_from_the_leaving_atom": 168}]}, {"point": "saddle 1", "what": "Between the two ends of its descents, Sc6–F10 forms.", "unstable_mode_per_cm": "115i", "that_mode_mostly_changes": ["Sc6–F10"], "free_energy_at_25_C_kJ_per_mol": {"ωB97M-V": -140.7, "PBE0-D3(BJ)": -112.6, "r²SCAN-D4": -126.7, "LC-ωPBE-D3(BJ)": -126.8, "ωB97M-V in C-PCM": -160.6}, "energy_without_thermal_terms_by_ωB97M-V_kJ_per_mol": -233.3, "centre": "Sc6", "centre's_charge": 1.5, "centre's_neighbours": [{"atoms": "Sc6–N5", "group": "NH₂(Sc), which leaves", "length_ang": 2.166, "bond_order": 0.49, "charge": -1.0, "hydrogen_bonds_accepted": 0}, {"atoms": "Sc6–O7", "group": "OH₂", "length_ang": 2.201, "bond_order": 0.33, "charge": -0.73, "hydrogen_bonds_accepted": 0, "angle_from_the_leaving_atom": 147}, {"atoms": "Sc6–F8", "group": "F", "length_ang": 1.895, "bond_order": 0.73, "charge": -0.58, "hydrogen_bonds_accepted": 0, "angle_from_the_leaving_atom": 107}, {"atoms": "Sc6–F9", "group": "F", "length_ang": 1.963, "bond_order": 0.56, "charge": -0.59, "hydrogen_bonds_accepted": 1, "angle_from_the_leaving_atom": 90}, {"atoms": "Sc6–F10", "group": "F", "length_ang": 2.971, "bond_order": 0.07, "charge": -0.65, "hydrogen_bonds_accepted": 3, "angle_from_the_leaving_atom": 92}, {"atoms": "Sc6–O12", "group": "OH₂", "length_ang": 2.213, "bond_order": 0.31, "charge": -0.73, "hydrogen_bonds_accepted": 0, "angle_from_the_leaving_atom": 85}]}, {"point": "intermediate 1", "what": "an intermediate with the bond whole, and a new group other than water on the metal", "molecules": "Sc₂H₁₅NO₇F₃⁺ + H₂O", "free_energy_at_25_C_kJ_per_mol": {"ωB97M-V": -199.8, "PBE0-D3(BJ)": -159.2, "r²SCAN-D4": -176.5, "LC-ωPBE-D3(BJ)": -179.5, "ωB97M-V in C-PCM": -228.0}, "energy_without_thermal_terms_by_ωB97M-V_kJ_per_mol": -284.9, "centre": "Sc6", "centre's_charge": 1.42, "centre's_neighbours": [{"atoms": "Sc6–N5", "group": "NH₂(Sc), which leaves", "length_ang": 2.221, "bond_order": 0.44, "charge": -0.99, "hydrogen_bonds_accepted": 0}, {"atoms": "Sc6–O7", "group": "OH₂", "length_ang": 2.247, "bond_order": 0.29, "charge": -0.74, "hydrogen_bonds_accepted": 0, "angle_from_the_leaving_atom": 82}, {"atoms": "Sc6–F8", "group": "F", "length_ang": 1.954, "bond_order": 0.61, "charge": -0.64, "hydrogen_bonds_accepted": 0, "angle_from_the_leaving_atom": 96}, {"atoms": "Sc6–F9", "group": "F", "length_ang": 2.027, "bond_order": 0.45, "charge": -0.63, "hydrogen_bonds_accepted": 1, "angle_from_the_leaving_atom": 102}, {"atoms": "Sc6–F10", "group": "F", "length_ang": 1.983, "bond_order": 0.54, "charge": -0.61, "hydrogen_bonds_accepted": 1, "angle_from_the_leaving_atom": 88}, {"atoms": "Sc6–O12", "group": "OH₂", "length_ang": 2.271, "bond_order": 0.29, "charge": -0.7, "hydrogen_bonds_accepted": 0, "angle_from_the_leaving_atom": 175}]}, {"point": "saddle 2", "what": "Between the two ends of its descents, Sc6–N5 breaks and H26 moves from O12 to N5.", "unstable_mode_per_cm": "135i", "that_mode_mostly_changes": ["N5–Sc6", "N5–H26"], "free_energy_at_25_C_kJ_per_mol": {"ωB97M-V": -140.7, "PBE0-D3(BJ)": -110.5, "r²SCAN-D4": -125.9, "LC-ωPBE-D3(BJ)": -125.2, "ωB97M-V in C-PCM": -169.4}, "energy_without_thermal_terms_by_ωB97M-V_kJ_per_mol": -222.6, "centre": "Sc6", "centre's_charge": 1.48, "centre's_neighbours": [{"atoms": "Sc6–N5", "group": "NH₂(Sc), which leaves", "length_ang": 2.948, "bond_order": 0.11, "charge": -1.0, "hydrogen_bonds_accepted": 1}, {"atoms": "Sc6–O7", "group": "OH₂", "length_ang": 2.206, "bond_order": 0.31, "charge": -0.75, "hydrogen_bonds_accepted": 0, "angle_from_the_leaving_atom": 86}, {"atoms": "Sc6–F8", "group": "F", "length_ang": 1.909, "bond_order": 0.7, "charge": -0.6, "hydrogen_bonds_accepted": 0, "angle_from_the_leaving_atom": 169}, {"atoms": "Sc6–F9", "group": "F", "length_ang": 1.937, "bond_order": 0.62, "charge": -0.63, "hydrogen_bonds_accepted": 0, "angle_from_the_leaving_atom": 84}, {"atoms": "Sc6–F10", "group": "F", "length_ang": 1.967, "bond_order": 0.54, "charge": -0.6, "hydrogen_bonds_accepted": 1, "angle_from_the_leaving_atom": 81}, {"atoms": "Sc6–O12", "group": "OH₂", "length_ang": 2.206, "bond_order": 0.3, "charge": -0.76, "hydrogen_bonds_accepted": 0, "angle_from_the_leaving_atom": 60}], "other_changing_bonds": [{"atoms": "N5–H26", "length_ang": 1.683, "bond_order": 0.16}, {"atoms": "O12–H26", "length_ang": 1.026, "bond_order": 0.65}]}, {"point": "the products' complex", "molecules": "ScH₁₁NO₅⁺ + ScH₆O₃F₃", "free_energy_at_25_C_kJ_per_mol": {"ωB97M-V": -270.3, "PBE0-D3(BJ)": -231.4, "r²SCAN-D4": -251.8, "LC-ωPBE-D3(BJ)": -254.6, "ωB97M-V in C-PCM": -307.1}, "energy_without_thermal_terms_by_ωB97M-V_kJ_per_mol": -344.5, "centre": "Sc6", "centre's_charge": 1.43, "centre's_neighbours": [{"atoms": "Sc6–N5", "group": "NH₃(Sc), which leaves", "length_ang": 6.572, "bond_order": 0, "charge": -0.81, "hydrogen_bonds_accepted": 0}, {"atoms": "Sc6–O7", "group": "OH₂", "length_ang": 2.165, "bond_order": 0.38, "charge": -0.73, "hydrogen_bonds_accepted": 0}, {"atoms": "Sc6–F8", "group": "F", "length_ang": 2.014, "bond_order": 0.46, "charge": -0.62, "hydrogen_bonds_accepted": 1}, {"atoms": "Sc6–F9", "group": "F", "length_ang": 1.956, "bond_order": 0.59, "charge": -0.65, "hydrogen_bonds_accepted": 0}, {"atoms": "Sc6–F10", "group": "F", "length_ang": 1.944, "bond_order": 0.62, "charge": -0.64, "hydrogen_bonds_accepted": 0}, {"atoms": "Sc6–O12", "group": "OH₂", "length_ang": 2.207, "bond_order": 0.32, "charge": -0.74, "hydrogen_bonds_accepted": 0}, {"atoms": "Sc6–O14", "group": "OH₂", "length_ang": 2.243, "bond_order": 0.3, "charge": -0.7, "hydrogen_bonds_accepted": 0}]}], "barrier": {"at_25_C_kJ_per_mol": {"ωB97M-V": 59.0, "PBE0-D3(BJ)": 48.7, "r²SCAN-D4": 50.5, "LC-ωPBE-D3(BJ)": 54.3, "ωB97M-V in C-PCM": 58.6}, "range_over_the_methods_kJ_per_mol": 10.3, "that_range_as_percent_of_ωB97M-V's_barrier": 17, "by_ωB97M-V_it_runs": "from intermediate 1 to saddle 2", "its_parts_by_ωB97M-V_kJ_per_mol": {"energy_in_a_vacuum": 134.7, "the_continuum": -72.4, "zero_point_energy": -4.7, "thermal_enthalpy": -2.4, "minus_T_times_entropy": 3.9}, "the_same_rise_by_the_structures'_B3LYP-D4_kJ_per_mol": 51.6}, "rates": [{"celsius": 25, "barrier_by_ωB97M-V_kJ_per_mol": 59.0, "log10_of_the_rate_per_second_with_1_mol_per_L_of_etchant_with_its_parts_together": {"ωB97M-V": 2.5, "PBE0-D3(BJ)": 4.3, "r²SCAN-D4": 3.9, "LC-ωPBE-D3(BJ)": 3.3, "ωB97M-V in C-PCM": 2.5}}, {"celsius": 80, "barrier_by_ωB97M-V_kJ_per_mol": 59.7, "log10_of_the_rate_per_second_with_1_mol_per_L_of_etchant_with_its_parts_together": {"ωB97M-V": 4.0, "PBE0-D3(BJ)": 5.6, "r²SCAN-D4": 5.3, "LC-ωPBE-D3(BJ)": 4.7, "ωB97M-V in C-PCM": 4.1}}], "net_reaction": {"about": "That bond's reaction with the neutral reagent, between separate molecules in the continuum with no explicit water, each at 1 mol/L but for water, which is pure. The form of [OH][Sc]([OH])(<-[OH2])[NH][Sc](<-[OH2])([F])[F] that is used has NH₂(Sc)(Sc) and OH(Sc) in place of the named form's NH(Sc)(Sc) and OH₂(Sc), since none was found that is clearly lower by ωB97M-V. The form of [NH2][Sc]([OH])([OH])<-[OH2] that is used has NH₃(Sc) and OH(Sc) in place of the named form's NH₂(Sc) and OH₂(Sc), since none was found that is clearly lower by ωB97M-V. Against eight measured equilibria, ωB97M-V's net reactions are 28 kJ/mol (109%) too favourable for the four in which HF replaces a borate's OH, and 6 (47%) off on average for the rest. Against the NBS tables (Wagman et al., J. Phys. Chem. Ref. Data 11, Suppl. 2, 1982), ωB97M-V in SMD hydrates a lone HF 14 kJ/mol (43%) too weakly, and a water 4 kJ/mol (16%) too strongly, which by itself makes the side with HF too high.", "smiles": "F + [OH][Sc]([OH])(<-[OH2])[NH][Sc](<-[OH2])([F])[F] >> [NH2][Sc]([OH])([OH])<-[OH2] + [OH2]->[Sc]([F])([F])[F]", "free_energy_at_25_C_kJ_per_mol": {"ωB97M-V": -113.5, "PBE0-D3(BJ)": -105.8, "r²SCAN-D4": -113.3, "LC-ωPBE-D3(BJ)": -114.2, "CCSD(T)": -110.4, "ωB97M-V in C-PCM": -104.9}, "energy_without_thermal_terms_by_ωB97M-V_kJ_per_mol": -99.7}, "starts_in_the_search": 10484, "series": ["MF₂(H₂O)–NHM(OH)₂(H₂O), in which what changes is the element M", "ScF₂(H₂O)–NHSc(OH)₂(H₂O) with each etchant"], "structures_ang": {"the separate cluster": ["O -0.539 1.293 -2.183", "Sc 0.206 -0.291 -1.379", "O 0.479 -1.817 -2.525", "O 1.953 0.216 -0.275", "N -1.124 -0.804 0.246", "Sc -0.887 0.396 2.017", "O 1.046 0.877 2.007", "F -1.377 -0.634 3.559", "F -2.022 1.917 1.810", "H -0.835 1.536 -3.070", "H 0.369 -1.975 -3.472", "H 2.707 -0.392 -0.223", "H 1.711 0.511 0.684", "H -0.991 -1.793 0.490", "H -2.097 -0.730 -0.074", "H 1.401 1.692 2.391"], "the reactants' complex": ["O 0.521 -1.320 -1.962", "Sc -0.394 0.367 -1.496", "O -2.042 0.256 -3.010", "O -1.856 -0.474 -0.133", "N 1.033 0.718 0.090", "Sc 1.172 -0.806 1.671", "O -0.080 0.637 2.739", "F 2.951 -0.333 2.284", "F -0.409 -2.001 1.376", "F -2.087 1.533 1.479", "O -1.329 2.300 -0.840", "O 2.019 -2.040 0.055", "O 1.217 -1.997 3.580", "O 0.582 1.597 -3.024", "H -0.376 0.372 3.623", "H -2.767 -0.379 -2.889", "H 0.316 -1.952 -2.664", "H -1.429 -1.188 0.411", "H 0.889 1.640 0.511", "H -1.840 0.262 -3.959", "H -0.892 1.023 2.265", "H 1.964 0.761 -0.340", "H -2.101 0.229 0.537", "H -1.676 2.176 0.096", "H -2.070 2.639 -1.367", "H 2.952 -1.896 -0.164", "H 1.495 -1.866 -0.796", "H 1.790 -1.764 4.327", "H 0.420 -2.399 3.959", "H 1.438 1.338 -3.402", "H 0.589 2.565 -2.957"], "saddle 1": ["O 1.242 -3.246 0.679", "Sc 0.079 -1.818 0.078", "O -0.691 -1.164 2.005", "O -1.660 -0.713 -0.711", "N 1.521 -0.165 0.162", "Sc 1.308 1.684 -0.947", "O -0.042 3.289 -1.615", "F 3.051 2.307 -1.349", "F 0.851 0.670 -2.564", "F -1.612 1.780 -0.402", "O -1.469 -3.428 -0.187", "O 1.194 2.624 1.053", "O 0.591 -1.892 -2.063", "O -1.003 1.475 2.065", "H 1.114 -4.197 0.789", "H -0.232 -1.473 2.801", "H 0.091 4.184 -1.266", "H -1.667 0.293 -0.635", "H 2.391 -0.574 -0.202", "H -0.837 -0.179 2.119", "H -0.874 2.924 -1.191", "H 1.723 0.044 1.145", "H -1.973 -0.930 -1.602", "H -2.421 -3.242 -0.198", "H -1.362 -4.302 0.221", "H 1.144 3.593 1.086", "H 0.436 2.287 1.603", "H 0.713 -0.971 -2.413", "H 1.385 -2.391 -2.313", "H -1.380 1.641 1.152", "H -1.608 1.887 2.700"], "intermediate 1": ["O 0.825 -1.804 -1.317", "Sc -0.370 -0.244 -1.438", "O 0.453 0.494 -3.337", "O -1.716 -0.821 0.171", "N 0.905 0.900 -0.134", "Sc 1.279 0.120 1.912", "O 2.385 -1.474 0.779", "F 2.952 1.090 2.193", "F -0.091 -1.365 2.066", "F -0.013 1.462 2.592", "O -1.648 1.606 -1.559", "O 1.854 -0.745 3.932", "O -1.921 -1.158 -2.779", "O -2.214 1.724 1.099", "H 0.743 -2.681 -1.716", "H 1.350 0.240 -3.610", "H 3.280 -1.252 0.481", "H -1.168 -1.169 0.933", "H 0.577 1.866 -0.045", "H 0.339 1.423 -3.594", "H 1.862 -1.702 -0.053", "H 1.822 0.968 -0.586", "H -2.158 -0.025 0.549", "H -1.951 1.862 -0.651", "H -2.444 1.573 -2.113", "H 1.213 -1.223 4.481", "H 2.419 -0.247 4.543", "H -2.528 -1.823 -2.417", "H -1.679 -1.466 -3.667", "H -1.427 1.713 1.701", "H -2.930 2.158 1.586"], "saddle 2": ["O 2.080 -0.112 1.561", "Sc 0.575 -0.392 -0.063", "O -0.902 -1.057 1.399", "O 2.273 0.270 -1.298", "N -0.169 1.571 0.226", "Sc -3.074 1.730 -0.248", "O -2.766 0.108 -1.712", "F -4.863 1.951 -0.876", "F -3.004 3.222 0.985", "F -3.058 0.332 1.136", "O 1.358 -2.486 0.070", "O -1.690 2.793 -1.598", "O -0.413 -0.914 -1.705", "O 3.404 -2.474 1.865", "H 2.637 -0.879 1.836", "H -1.083 -2.008 1.459", "H 2.961 0.848 -0.932", "H 2.134 0.552 -2.217", "H 0.597 2.244 0.105", "H -3.012 0.311 -2.627", "H -1.784 -0.593 1.357", "H -0.519 1.766 1.169", "H 2.142 -2.670 0.640", "H 1.455 -3.017 -0.735", "H 1.820 0.359 2.368", "H -0.937 2.416 -1.011", "H -1.657 3.758 -1.501", "H -0.330 -1.761 -2.164", "H -1.844 -0.331 -1.753", "H 4.333 -2.533 1.590", "H 3.337 -3.005 2.674"], "the products' complex": ["O -1.360 -0.935 -3.093", "Sc -1.261 -0.579 -0.882", "O -2.077 -2.676 -0.928", "O 0.786 -1.326 -1.046", "N -3.455 0.067 -1.033", "Sc 2.471 1.274 1.537", "O 1.521 2.151 -0.199", "F 2.340 -0.613 0.848", "F 2.388 2.844 2.700", "F 4.188 1.671 0.715", "O -0.711 1.319 -1.116", "O 0.425 0.883 2.266", "O -1.219 -0.726 1.094", "O 3.373 0.248 3.315", "H -1.240 -1.816 -3.481", "H -1.855 -3.277 -0.198", "H 1.426 -1.065 -0.318", "H 1.257 -1.224 -1.887", "H -4.110 -0.709 -0.907", "H -2.098 -3.221 -1.730", "H -1.277 2.050 -1.397", "H -3.677 0.491 -1.938", "H 3.877 0.767 3.963", "H 0.619 1.832 -0.575", "H -0.894 -0.317 -3.679", "H -3.692 0.765 -0.322", "H -0.230 0.242 1.825", "H 2.076 2.389 -0.957", "H -1.361 -1.542 1.594", "H -0.095 1.613 2.634", "H 3.862 -0.582 3.197"]}, "run_times": ["search by a learned potential (OrbMol-v2) plus a model of solvation (31 atoms): 1,109 s on 32 vCPUs (AMD EPYC).", "convergence of saddles, with the descents to their ends, by B3LYP-D4 in C-PCM water, in PySCF, 4 runs (31 atoms): 868 to 1,624 s each on 16 vCPUs (AMD EPYC).", "relaxation of the lowest candidates by B3LYP-D4 in C-PCM water, in PySCF, 5 runs (31 atoms): 490 to 806 s each on 16 vCPUs (AMD EPYC, Intel Xeon).", "search by a learned potential (OrbMol-v2) plus a model of solvation, 10 runs (11 to 31 atoms): 44 to 1,962 s each on 16 vCPUs (AMD EPYC, Intel Xeon).", "vibrations by B3LYP-D4 in C-PCM water, in PySCF, 5 runs (31 atoms): 908 to 1,207 s each on 32 vCPUs (AMD EPYC, Intel Xeon).", "def2-TZVPD single points in PySCF, in four functionals in SMD water, and in ωB97M-V also in C-PCM and a vacuum, 8 runs (31 atoms): 1,088 to 1,330 s each on 8 vCPUs (AMD EPYC, Intel Xeon).", "relaxation of the lowest candidates by B3LYP-D4 in C-PCM water, in PySCF (16 atoms): 419 s on 8 vCPUs (AMD EPYC).", "vibrations by B3LYP-D4 in C-PCM water, in PySCF (16 atoms): 328 s on 16 vCPUs (AMD EPYC).", "relaxation of the lowest candidates by B3LYP-D4 in C-PCM water, in PySCF, 8 runs (2 to 15 atoms): 12 to 165 s each on 4 vCPUs (AMD EPYC, Intel Xeon).", "vibrations by B3LYP-D4 in C-PCM water, in PySCF, 4 runs (2 to 15 atoms): 7 to 311 s each on 4 vCPUs (AMD EPYC, Intel Xeon).", "search by a learned potential (OrbMol-v2) plus a model of solvation, 2 runs (2 to 7 atoms): 11 to 138 s each on 4 vCPUs (AMD EPYC).", "def2-TZVPD single points in PySCF, in four functionals in SMD water, and in ωB97M-V also in C-PCM and a vacuum, 5 runs (2 to 16 atoms): 11 to 558 s each on 4 vCPUs (AMD EPYC)."]}